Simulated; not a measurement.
{"formula": "Tl4CdI6", "space_group": "P4/mnc", "property": "relaxed structure and ground state", "method": {"name": "RPBE", "program": "dft", "in_general": "The crystal is relaxed with density functional theory in a plane-wave PAW code, using RPBE, a GGA functional, with spin. DFT starts from a learned potential's guess (PET-MAD or PET-OMat) where that lies near the starting structure, and from the starting structure too where the guess goes far. A few collinear magnetic orders are tried wherever a moment survives, and the relaxation keeps the starting symmetry unless such an order lowers it. All this is at 0 K, for perfectly ordered crystals, without zero-point energy, spin–orbit coupling, a Hubbard U or long-range dispersion forces.", "caveats": ["Spin–orbit coupling, which is left out, may narrow this gap. In our tests on 202 insulators with thallium, pooled over methods from PBE and r²SCAN to hybrids and G₀W₀, it took 0.15 eV off the gap in the median, and up to 1.0."]}, "structure": {"cell": {"a": 10.242, "c": 10.502}, "sites": [["Tl", "8g", 0.1924, 0.6924, 0.25], ["Cd", "2a", 0, 0, 0], ["I", "4e", 0, 0, 0.2837], ["I", "8h", 0.1053, 0.2923, 0]], "relaxed_in": "RPBE", "starting_structure": "a measured one from the Crystallography Open Database", "before_relaxation": {"space_group": "P4/mnc", "cell": {"a": 9.229, "c": 9.605}, "sites": [["Tl", "8g", 0.1466, 0.6466, 0.25], ["Cd", "2a", 0, 0, 0], ["I", "4e", 0, 0, 0.289], ["I", "8h", 0.1411, 0.3157, 0]]}}, "values": {"volume_Å3_per_atom": 50.07, "density_g_per_cm3": 5.1, "formation_energy_eV_per_atom": -0.685, "band_gap_eV": 2.59, "least_direct_gap_eV": 2.59, "magnetic_order": "none"}, "measured": ["Measured at an unlisted temperature: a = 9.229 Å and c = 9.605 Å (Wang et al., Crystal Growth & Design, 2014; COD 4510234). The relaxed volume is 34.7% larger. In the measured cell, the relaxed fractional coordinates put the farthest atom 0.60 Å from its measured place. One Cd atom's 6 nearest I in the measured crystal lie at a mean of 3.05 Å, and in the relaxed one the same atoms lie at a mean of 3.11 Å. Either the calculation or the measurement may be at fault, since published coordinates are often much less sure than the cell."], "notes_on_the_results": {"notes": ["Relaxed Tl₄CdI₆: space group P4/mnc, 22 atoms in the primitive cell, 50.07 Å³ per atom, 5.10 g/cm³", "Neighbours: Tl has 6 I (2 at 3.50, 2 at 3.73 and 2 at 4.03 Å). Cd has 6 I (2 at 2.98 and 4 at 3.18 Å) [CdI₆ octahedron]. I1 has 1 Cd at 2.98 Å and 4 Tl at 3.73 Å. I2 has 1 Cd at 3.18 Å and 4 Tl (2 at 3.50 and 2 at 4.03 Å).", "DFT ends in this structure from a learned potential's guess, which lay near the starting structure.", "Formation energy: −0.685 eV per atom, from hcp Tl (space group P6_3/mmc), hcp Cd (space group P6_3/mmc) and solid I₂ (space group Cmce).", "Magnetism: no moments survive from a start with parallel spins.", "Band gap (RPBE): 2.59 eV, direct, at Γ. Spin–orbit coupling, which is left out, may narrow this gap. In our tests on 202 insulators with thallium, pooled over methods from PBE and r²SCAN to hybrids and G₀W₀, it took 0.15 eV off the gap in the median, and up to 1.0."]}, "run_times": {"this_calculation": ["RPBE single point (22 atoms, 3×3×3 k-mesh, spin-polarised): 24 s on 4 vCPUs (AMD EPYC).", "RPBE relaxation, 3 runs (22 atoms): from 8 s (3×3×3 k-mesh, 2 steps) to 31 s (3×3×3 k-mesh, 10 steps) on 16 vCPUs, summing to 52 s.", "RPBE single point with band energies, 2 runs (22 atoms, 3×3×3 k-mesh): 15 s (bands at 30 k-points) and 34 s (bands at 17 k-points) on 16 vCPUs.", "Together these used 29 vCPU-minutes."]}}